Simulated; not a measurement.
{"material": "amorphous Ge₃₈Sb₂₆Se₃₆", "family": "infrared chalcogenide glasses", "design": {"base": "Ge", "second": "Sb", "second_percent": 26, "third": "Se", "third_percent": 36, "fourth": null, "fourth_percent": 0}, "nominal_atomic_percent": {"Ge": 38.0, "Sb": 26.0, "Se": 36.0}, "method": "One cell of this glass, which learned potentials quenched from the melt and DFT then relaxed. One cell's values scatter about the glass's. The melts were cooled under a load, which was chosen to bring six trial glasses near their measured densities. So fast a quench leaves more disorder than a real glass has, and the composition may really crystallise or unmix. VASP then calculated the cells in r²SCAN+rVV10 at one k-point, without spin. A cell counts as relaxed if no force is over 0.15 eV/Å. A learned potential proposes how the ions follow a strain or a field, and directions in which it slides are pinned. That can leave one cell's modulus a fifth too high. The moduli are Voigt's averages, an upper bound. Neighbours are counted within 0.4 Å of the sum of their covalent radii but not across four-membered rings, and their means are over the atoms. The mean bond length averages each kind of bond's median. The formation energy is from the elements' crystals and molecules, whose runs had their own cutoff and k-meshes, with no correction. The electrons' responses are plain r²SCAN's. The spectrum is of independent electrons on a finer mesh, with the empty bands raised by HSE06's shift. Tauc's line is fitted where α is 100,000 to 400,000 per cm. The index is at 1550 nm, from that spectrum alone. The index leaves out the defects' absorption, below the Tauc gap or under 0.25 eV in r²SCAN. A nearly gapless cell's index can be a fifth from the others'.", "check_against_measurements": {"summary": "Against measurements on chalcogenide films and glasses, this method's mean error, and its root-mean-square error in a change, were: density 3% low and 4% (32 cases, and 1 with no value); Young's modulus 14% low and 20% (32 cases); index 7% high and 11% (18 cases); dielectric constant κ 4% high and 24% (8 cases, and 2 with no value); Tauc gap 22% low and 29% (27 cases). Over amorphous materials of all sorts, they were 1% high and 2% for 50 bond lengths, and 1% high and 13% for 53 coordination numbers. Between like materials the Tauc gap did no better than predicting no change. There were too few cases to judge dielectric constant κ. No formation energy or thermal conductivity was compared.", "properties": {"density": {"bar": "met", "least_change_taken_as_resolved": "10%"}, "Young's modulus": {"bar": "missed, with an error in a change of 20%, against a bar of 13% and 44% for predicting no change", "least_change_taken_as_resolved": "22%"}, "refractive index": {"bar": "missed, with an error in a change of 11%, against a bar of 3.5% and 22% for predicting no change", "least_change_taken_as_resolved": "13%"}, "mean bond length": {"bar": "missed, with an error in a change of 2.7% among films, against a bar of 2% and 22% for predicting no change", "least_change_taken_as_resolved": "4%"}, "mean coordination number": {"bar": "missed, with an error in a change of 13% (15% among films), against a bar of 10% and 69% for predicting no change", "least_change_taken_as_resolved": "17%"}}, "failed": {"Tauc gap, between like materials": "an error in a change of 29%, against a bar of 9% and 24% for predicting no change"}}, "atoms_in_the_cell": {"Ge": 38, "Sb": 26, "Se": 36}, "density_g_per_cm3": 5.224, "youngs_modulus_gpa": 32.68, "mean_coordination": 3.12, "mean_bond_length_angstrom": 2.601, "formation_energy_ev_per_atom": -0.022, "refractive_index": 4.798, "bulk_modulus_gpa": 24.676, "shear_modulus_gpa": 12.773, "hse06_gap_between_levels_at_gamma_ev": 0.354, "failures": ["It gave no response to a field. Its gap in r²SCAN is under 0.25 eV, which is too narrow for a finite field."], "structure_from_the_learned_potential": {"cubic_cell_side_angstrom": 14.11, "positions_angstrom": {"Ge": [[1.604, 6.259, 5.396], [3.727, 13.251, 2.078], [13.948, 7.722, 11.68], [12.279, 4.659, 0.989], [12.174, 11.67, 10.917], [9.749, 1.99, 0.393], [7.676, 6.707, 4.494], [0.637, 12.053, 0.789], [6.522, 13.771, 10.148], [0.543, 12.278, 10.749], [0.704, 11.574, 4.792], [2.823, 7.689, 9.519], [5.042, 3.201, 5.595], [5.177, 7.362, 1.219], [11.102, 3.69, 3.035], [9.16, 10.408, 8.79], [3.753, 6.64, 4.254], [11.728, 9.845, 12.683], [11.789, 7.145, 1.225], [2.501, 2.92, 5.143], [8.4, 12.206, 10.298], [1.734, 1.735, 0.458], [8.409, 6.24, 8.189], [0.984, 4.733, 9.595], [3.273, 8.951, 3.481], [14.01, 13.606, 6.706], [13.858, 5.54, 3.893], [9.681, 10.201, 13.913], [12.526, 13.502, 4.505], [11.379, 4.237, 7.008], [7.323, 7.902, 2.367], [7.003, 0.495, 7.9], [9.725, 10.262, 3.141], [5.016, 8.855, 11.858], [8.05, 10.581, 12.131], [13.958, 1.113, 12.95], [5.845, 1.725, 1.975], [8.508, 4.164, 0.686]], "Sb": [[3.912, 13.026, 10.447], [2.713, 1.475, 9.577], [11.172, 6.456, 8.501], [2.609, 5.337, 12.887], [8.84, 3.775, 6.687], [11.839, 2.87, 13.121], [6.994, 1.63, 11.859], [9.317, 0.788, 6.362], [3.267, 12.094, 7.756], [6.958, 1.737, 4.336], [8.955, 12.163, 4.974], [2.259, 0.727, 6.813], [8.427, 8.403, 10.48], [10.856, 4.557, 10.872], [9.258, 7.659, 0.513], [3.596, 9.154, 7.035], [11.699, 0.226, 8.132], [8.621, 4.326, 3.754], [8.874, 2.688, 9.866], [6.245, 12.993, 4.26], [10.428, 13.764, 11.02], [8.547, 5.62, 12.31], [8.652, 13.956, 13.388], [5.601, 5.931, 6.079], [7.759, 10.011, 6.518], [0.777, 8.597, 6.314]], "Se": [[0.394, 7.175, 9.136], [5.92, 8.6, 9.693], [2.108, 4.631, 7.023], [6.144, 13.631, 1.137], [2.656, 8.938, 11.653], [2.534, 13.512, 13.952], [12.895, 13.226, 13.71], [3.663, 9.201, 1.166], [3.393, 5.353, 10.343], [12.358, 11.098, 4.81], [9.304, 7.998, 5.669], [4.033, 10.715, 4.791], [5.981, 12.65, 6.921], [5.831, 10.746, 12.986], [5.469, 2.374, 7.872], [10.707, 1.375, 2.534], [0.599, 13.349, 3.035], [0.906, 9.147, 3.609], [12.037, 7.096, 3.619], [10.282, 11.857, 1.352], [3.13, 2.794, 12.818], [3.533, 1.626, 2.567], [12.711, 3.575, 4.904], [11.423, 7.783, 11.498], [7.262, 4.752, 10.003], [0.428, 4.643, 1.794], [12.487, 2.697, 8.45], [4.018, 5.495, 2.182], [11.519, 10.645, 8.731], [5.622, 6.812, 13.039], [7.224, 10.204, 2.639], [0.05, 5.251, 12.206], [13.221, 8.93, 0.339], [6.22, 3.483, 0.437], [0.194, 0.656, 10.475], [0.569, 11.758, 8.263]]}}, "structure_relaxed_by_dft": {"cubic_cell_side_angstrom": 14.073, "positions_angstrom": {"Ge": [[1.59, 6.279, 5.443], [3.57, 13.25, 2.132], [13.872, 7.847, 11.563], [12.385, 4.613, 0.878], [12.115, 11.644, 10.908], [9.709, 1.965, 0.32], [7.721, 6.714, 4.559], [0.561, 12.026, 0.766], [6.454, 13.719, 10.134], [0.546, 12.203, 10.77], [0.658, 11.633, 4.817], [2.735, 7.642, 9.51], [5.109, 3.194, 5.606], [5.264, 7.291, 1.21], [11.106, 3.731, 2.928], [9.136, 10.457, 8.772], [3.763, 6.531, 4.257], [11.591, 9.837, 12.64], [11.777, 7.067, 1.138], [2.514, 2.976, 5.256], [8.374, 12.226, 10.288], [1.581, 1.718, 0.603], [8.293, 6.303, 8.172], [0.98, 4.704, 9.53], [3.315, 8.822, 3.487], [14.005, 13.541, 6.683], [13.859, 5.529, 3.878], [9.564, 10.176, 13.939], [12.501, 13.497, 4.513], [11.403, 4.111, 6.935], [7.357, 7.918, 2.413], [7.138, 0.484, 7.89], [9.784, 10.231, 3.156], [4.978, 8.876, 11.81], [7.984, 10.636, 12.138], [13.956, 1.07, 12.888], [5.753, 1.712, 1.934], [8.474, 4.138, 0.647]], "Sb": [[3.854, 12.841, 10.439], [2.66, 1.407, 9.677], [11.135, 6.418, 8.264], [2.546, 5.368, 12.95], [8.829, 3.802, 6.712], [11.82, 2.79, 12.96], [7.002, 1.592, 11.914], [9.428, 0.713, 6.233], [3.216, 11.956, 7.71], [6.975, 1.696, 4.257], [8.82, 12.177, 4.914], [2.23, 0.803, 6.884], [8.366, 8.419, 10.375], [10.909, 4.578, 10.796], [9.219, 7.581, 0.498], [3.582, 8.984, 7.03], [11.686, 0.052, 8.097], [8.633, 4.319, 3.773], [8.858, 2.693, 9.858], [6.113, 12.964, 4.252], [10.42, 13.757, 11.082], [8.568, 5.548, 12.22], [8.641, 13.808, 13.427], [5.595, 5.937, 6.122], [7.694, 10.066, 6.56], [0.705, 8.652, 6.222]], "Se": [[0.318, 7.143, 9.044], [5.878, 8.771, 9.607], [2.291, 4.761, 7.158], [5.931, 13.581, 1.067], [2.611, 8.941, 11.651], [2.434, 13.503, 13.921], [12.776, 13.204, 13.652], [3.683, 9.066, 1.173], [3.353, 5.338, 10.388], [12.307, 11.086, 4.758], [9.33, 8.078, 5.756], [4.166, 10.514, 4.854], [5.938, 12.695, 6.897], [5.745, 10.792, 12.953], [5.648, 2.382, 7.872], [10.819, 1.398, 2.411], [0.557, 13.379, 2.999], [0.954, 9.035, 3.575], [11.999, 7.051, 3.544], [10.369, 11.812, 1.383], [2.953, 2.806, 12.884], [3.45, 1.684, 2.604], [12.693, 3.522, 4.845], [11.362, 7.783, 11.417], [7.187, 4.728, 9.982], [0.535, 4.578, 1.823], [12.49, 2.586, 8.372], [4.214, 5.363, 2.221], [11.503, 10.657, 8.665], [5.671, 6.814, 12.955], [7.27, 10.242, 2.482], [0.009, 5.439, 12.26], [13.146, 8.894, 0.271], [6.165, 3.436, 0.355], [0.138, 0.611, 10.395], [0.58, 11.655, 8.294]]}}, "run_times": ["melt and quench on a learned NEP in LAMMPS, and an anneal on PET-MAD-S 1.6, 6 runs (100 atoms): 1,080 to 1,693 s each on 4 vCPUs (AMD EPYC).", "r²SCAN+rVV10 relaxation in VASP, 6 runs (100 atoms): 407 to 1,393 s each on 16 vCPUs (AMD EPYC, Intel Xeon).", "r²SCAN response to a field in VASP, 2 runs (100 atoms): 3,451 to 6,307 s each on 16 vCPUs (AMD EPYC).", "r²SCAN+rVV10 force constants in VASP (100 atoms): 397 s on 16 vCPUs (AMD EPYC).", "r²SCAN+rVV10 elastic constants in VASP, 6 runs (100 atoms): 704 to 1,231 s each on 16 vCPUs (AMD EPYC, Intel Xeon).", "HSE06 levels in VASP, 4 runs (100 atoms): 147 to 278 s each on 16 vCPUs (AMD EPYC, Intel Xeon).", "r²SCAN optical spectrum in VASP, 4 runs (100 atoms): 374 to 662 s each on 16 vCPUs (AMD EPYC, Intel Xeon).", "r²SCAN response to a field in VASP, with no result, 2 runs: 89 to 120 s each on 16 vCPUs (AMD EPYC, Intel Xeon)."]}